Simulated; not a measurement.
{"formula": "Sr3CuRhO6", "space_group": "C2/c", "property": "refractive index and optical absorption", "method": {"name": "r²SCAN by independent particles, moved to HSE06's gap, without excitons, local fields, phonons or spin–orbit coupling", "program": "dft", "known_error": "We have no test on magnets, and in our tests on 54 other crystals with direct gaps over 1.2 eV, it missed the refractive index measured below the gap by 3% on average."}, "notes": ["The onsets share the error of HSE06's gap. In our tests on 44 magnetic insulators of 3d metals, HSE06 missed the measured gap, mostly an edge of absorption, by 0.7 eV on average, and was usually too wide.", "Coordinates of k are in the reciprocal axes of the conventional cell.", "The remaining notes are on the crystal's structure and ground state.", "r²SCAN can choose the wrong magnetic order, or give one to a crystal that really has none."], "caution": "Some of these results are doubtful; see the notes after them.", "values": {"refractive_index_at_long_wavelengths": 2.39, "electronic_permittivity": 5.76, "refractive_index_at_589_nm": 1.51, "refractive_index_at_589_nm_by_polarisation": {"at 43° from a": 0.75, "along b": 1.8, "at 41° from c": 1.98}, "birefringence_at_long_wavelengths": 0.523, "birefringence_at_589_nm": 1.231, "abbe_number": null, "onset_of_direct_absorption_at_1_per_μm_eV": 1.65, "onset_above_band_gap_eV": 0.13, "onset_of_direct_absorption_at_10_per_μm_eV": 1.69, "direct_absorption_at_589_nm_per_μm": 7.6, "efficiency_of_an_ideal_solar_cell_0.5_μm_thick_by_direct_absorption_percent": 26.8}, "structure": {"cell": {"a": 9.214, "b": 9.7, "c": 6.709, "beta": 91.97}, "sites": [["Sr", "4e", 0, 0.1044, 0.25], ["Sr", "8f", 0.1869, 0.4249, 0.3759], ["Cu", "4e", 0, 0.6907, 0.25], ["Rh", "4c", 0.25, 0.25, 0], ["O", "8f", 0.0574, 0.3403, 0.0355], ["O", "8f", 0.1447, 0.0766, 0.9295], ["O", "8f", 0.211, 0.3167, 0.7139]], "relaxed_in": "r²SCAN", "starting_structure": "a calculated one from the Materials Project"}, "ground_state": {"method": "r²SCAN", "program": "dft", "energy_above_hull_meV_per_atom": 0, "magnetic_order": "ferrimagnetic", "kind_of_order_is_decided_in_this_method": false}, "notes_on_the_results": {"notes": ["Every transition is moved up by 1.37 eV, which makes the least direct gap 1.65 eV, as in HSE06. The band gap in HSE06 is 1.52 eV, and without phonons nothing is absorbed between the two.", "The transition across r²SCAN's least direct gap, at the zone-boundary point k = (0, 1, 0), is forbidden or nearly so: its Kane energy 2|p|²/m is under 0.01 eV. No transition at that point up to 3.0 eV higher has a mean Kane energy of 1 eV. But absorption is strong just above that gap, so the transition across the least direct gap doesn't describe the edge.", "The polarisations' onsets lie close together: their spread, from where one reaches 1 per μm to where all do, is 0.03 eV.", "Up to 9 eV, the mean ε₂, smoothed, has 5 peaks, of which the lowest in energy and the most prominent are 8.8 at 1.8 eV, 2.6 at 3.3 eV, 5.6 at 7.1 eV and 4.3 at 8.2 eV.", "Light of 589 nm lies above the direct gap, so the index there is the real part of a complex one, which we haven't tested and which can change fast with the wavelength. The mean index doesn't rise from 656 nm to 486, where it is 2.40 and 1.93, so it has no Abbe number.", "The mean indices, the absorption, its onsets and the efficiency are from n and k averaged over the three principal polarisations, whose permittivities are the eigenvalues of the complex tensor. The electronic permittivity is the mean of those eigenvalues in the static limit, and so needn't be the mean index squared. At 589 nm the three polarisations have indices of 0.76, 1.80 and 1.98, and coefficients 4πk/λ of 19, 3.0 and 1.1 per μm. Where the polarisations differ much, a real film or powder can be far from their mean, depending on its grains' size and orientation. Strong transitions at lower photon energies push at least one polarisation's ε₁ near or below zero there. Local fields and those transitions' lifetimes would move and weaken that resonance, so the values at this wavelength are only rough.", "Sunlight (AM1.5G) offers 28.5 mA/cm² above the band gap of 1.52 eV, of which a film 500 nm thick on a mirror, with no reflection at its front, absorbs 23.9 by direct transitions. With only the radiative loss of a perfect absorber with that gap, a film's efficiency would be 26.8%. That is as uncertain as the absorption near the edge.", "The shift exceeds the gap that it corrects, so the strength of the absorption near the edge is uncertain. Where that absorption is strong, the index is uncertain too, even at long wavelengths. In a magnet one shift for all transitions is crude, and those within an ion's own shell, which colour many such crystals, are missing.", "HSE06 can hold up moments and open a false gap in a compound of a 4d or 5d metal that is really a metal, as many ruthenates and molybdates are.", "The remaining notes are on the crystal's structure and ground state.", "Without a U, the gap in r²SCAN of a compound with moments on an open d shell can be several times too narrow.", "The ground state leaves out spin–orbit coupling, which is strong on Rh, and can change or remove the moments, and with them the order and any gap."]}, "run_times": {"this_property": ["HSE06 single point with band energies (22 atoms, 3×3×3 k-mesh, bands at 5 k-points, spin-polarised): 82 s on 16 vCPUs (AMD EPYC).", "r²SCAN single point with independent-particle optics, 2 runs (22 atoms, 360 k-points, spin-polarised): 2.3 min (1 k-point for the optics, 66 empty bands) and 40 min (105 empty bands) on 16 vCPUs (AMD EPYC).", "Together these used 12 vCPU-hours."]}}